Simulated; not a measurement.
{"title": "The resistivity that dilute O adds to TaSi2", "method": "Plane-wave PAW DFT in our DFT code, at 570 eV with a Fermi–Dirac smearing of 0.1 eV. In a small cell of 72 sites, r²SCAN relaxed each defect from one or more shaken starts with no symmetry, and the lowest end was searched for lower electronic and magnetic states in each functional but LAK, which is run without spin, and only where r²SCAN finds no moment. A moment that gains under 0.01 eV is dropped. That form, and up to two within 0.2 eV of it, were then relaxed with their symmetry held in a large cell of 243 sites at the crystal's own lattice, which chose between them. The resistivity is that of a lone defect in the infinite metal, to all orders in the large cell's self-consistent potential (on 3×3×3 k-points), and is averaged over its equivalent sites and orientations. One at.% is one defect for each 100 of the crystal's atoms. PBEsol, RPBE and LAK take the same structure, scaled to their own volume of the crystal. It's the cold, dilute limit, with no phonons, clusters or Kondo effect, and with no spin–orbit coupling unless that is named.", "our tests": "In our r²SCAN tests on about ten symmetric defects in six good metals, a denser mesh or a smearing of 0.04 eV changed the resistivity by at most 2%, and a cell of half the size by at most 4% (or 5% for one very weak scatterer). On 28 impurities' places, about twice as many fresh starts of the same kinds found nothing lower by more than about 0.01 eV, but other kinds of start often did. The functionals' spread is no bound on the error. Every guest between the sites also had a separate search, which began with it in a host atom's place. That found a lower form for about one in twelve, all in compounds, and their records give that form or tell of it. About half of all the guests between the sites also had a wider search in VASP, which led to a form lower than ours for about 4% of them, so some of the rest probably have one too. Where H, B, C, N, O, F, P, S, Cl or Ar stands for a host atom, it was also searched from farther off that site. That found a lower form or pair at about one site in five, as their records say. Other guests had that search only in a few roomy hosts. About 600 of the searched sites also had a wider search in VASP, which led to a still lower form or pair at about 4% of them, so some of the rest probably have one too.", "lab check": "This method passed its lab check on elemental metals. The main method differed from the measured residual resistivities of 67 solutes and vacancies, in 12 elemental metals, by 30% on average, where our limit for passing is 35%. The 6 vacancies were off by a factor of 1.6 on average (5 too high), and the 12 solutes in cobalt by a factor of 1.6 on average (11 too low). The worst was a magnetic solute, too low by a factor of 4.9 in r²SCAN, but within a quarter in three other functionals. The main method differed from 6 less certain values, among them Ru's only two, by a factor of 2.3 on average. We found no measurement for Rh, Ir or a compound.", "host": {"formula": "TaSi2", "structure": "C40", "space group": "P6_222 (180)", "a, b and c in r²SCAN, Å": [4.776, 4.776, 6.56]}, "defects": [{"defect": "O between the sites", "the added resistivity in the dilute limit, in µΩ·cm per at.%, as a mean over directions": {"r²SCAN": 38.2, "PBEsol": 38.1, "RPBE": 39.3, "LAK": 38.5}, "the methods' range, as % of their mean": 3, "that resistivity along each axis, in r²SCAN": {"a": 43.6, "c": 27.6}, "that resistivity from the small cell, in r²SCAN": {"relaxed": 38.1, "relaxed, with spin–orbit coupling": 40.3}, "the relaxed defect, in r²SCAN": {"nearest atoms' distances from it, Å (and those of their sites in the perfect crystal)": ["2 Si at 1.68 (1.28)"], "largest move of a host atom, Å": 0.42, "swelling of the crystal at a fixed number of sites, Å³, from the stress": 8.2, "Bader charge, e": -1.76, "host atoms' median Bader charges, e": {"Ta": 0.94, "Si": -0.47}}, "search": {"starts": 7, "of which ended in this form": 3, "next lowest ends, in r²SCAN": [{"eV higher, in the large cell": 0.13, "nearest atoms": {"Si": 2, "Ta": 2}, "shortest distance, Å": 1.71}, {"eV higher, in the small cell": 0.25, "nearest atoms": {"Si": 2, "Ta": 2}, "shortest distance, Å": 1.81}]}}, {"defect": "O bound to a vacancy on the Ta site", "the added resistivity in the dilute limit, in µΩ·cm per at.%, as a mean over directions": {"r²SCAN": 74.6, "PBEsol": 74.6, "RPBE": 74.2, "LAK": 72.8}, "the methods' range, as % of their mean": 2, "that resistivity along each axis, in r²SCAN": {"a": 85.5, "c": 52.9}, "that resistivity from the small cell, in r²SCAN": {"relaxed": 75.9, "with the host's atoms left on their sites": 79.1, "relaxed, with spin–orbit coupling": 77.0}, "the relaxed defect, in r²SCAN": {"nearest atoms' distances from it, Å (and those of their sites in the perfect crystal)": ["1 Si at 1.75 (1.56)", "1 Si at 1.82 (1.87)", "1 Si at 1.88 (2.00)"], "largest move of a host atom, Å": 0.23, "distance from the site's middle, Å": 1.35, "swelling of the crystal at a fixed number of sites, Å³, from the stress": 0.1, "Bader charge, e": -1.76, "host atoms' median Bader charges, e": {"Ta": 0.94, "Si": -0.47}}, "search": {"starts": 7, "of which ended in this form": 5, "next lowest ends, in r²SCAN": [{"eV higher, in the small cell": 0.23, "nearest atoms": {"Si": 2}, "shortest distance, Å": 1.71}, {"eV higher, in the small cell": 0.62, "nearest atoms": {"Si": 2}, "shortest distance, Å": 1.73}]}}, {"defect": "O bound to a vacancy on the Si site", "the added resistivity in the dilute limit, in µΩ·cm per at.%, as a mean over directions": {"r²SCAN": 50.3, "PBEsol": 49.4, "RPBE": 49.5, "LAK": 49.5}, "the methods' range, as % of their mean": 2, "that resistivity along each axis, in r²SCAN": {"a": 59.1, "c": 32.5}, "that resistivity from the small cell, in r²SCAN": {"relaxed": 49.9, "with the host's atoms left on their sites": 45.3, "relaxed, with spin–orbit coupling": 51.8}, "the relaxed defect, in r²SCAN": {"nearest atoms' distances from it, Å (and those of their sites in the perfect crystal)": ["1 Si at 1.68 (1.48)"], "largest move of a host atom, Å": 0.2, "distance from the site's middle, Å": 1.07, "swelling of the crystal at a fixed number of sites, Å³, from the stress": 1.0, "Bader charge, e": -1.53, "host atoms' median Bader charges, e": {"Ta": 0.94, "Si": -0.47}}, "search": {"starts": 7, "of which ended in this form": 2, "next lowest ends, in r²SCAN": [{"eV higher, in the large cell": 0.02, "nearest atoms": {"Si": 1, "Ta": 1}, "shortest distance, Å": 1.71}, {"eV higher, in the small cell": 0.56, "nearest atoms": {"Ta": 3}, "shortest distance, Å": 2.06}, {"eV higher, in the small cell": 3.71, "nearest atoms": {"Si": 2, "Ta": 1}, "shortest distance, Å": 1.72}]}, "doubts": ["Some of these results are doubtful; see the notes after them."], "notes_on_the_results": {"doubts": ["Another form lies within 0.04 eV, and may be the real one."]}}], "where it sits": {"about": "Each place's energy over the lowest one's, in eV, with any host atom that it replaces returned to the crystal. Vibrations are left out, and this doesn't say how much dissolves. The energies depend on the host's chemical potentials, and are given at the two outer bounds, where one of its own point defects costs nothing. A compound that forms a second phase first can stop an eV or more short of either. A functional is left out if those defects lack it, or if in it they would form by themselves. A place that is lowest at both bounds is lowest at any composition, and otherwise these don't settle it. From the small cell to the large one, the difference between the host's two chemical potentials moves in r²SCAN by about 0.3 eV at the bound that is rich in Si, so these energies may not have converged.", "at the bound that is rich in Ta": {"between the sites": {"r²SCAN": 0.79, "PBEsol": 0.69, "RPBE": 0.88}, "bound to a vacancy on the Ta site": {"r²SCAN": 3.21, "PBEsol": 3.08, "RPBE": 2.92}, "bound to a vacancy on the Si site": {"r²SCAN": 0.0, "PBEsol": 0.0, "RPBE": 0.0}}, "at the bound that is rich in Si": {"between the sites": {"r²SCAN": 1.74, "PBEsol": 1.76, "RPBE": 1.72}, "bound to a vacancy on the Ta site": {"r²SCAN": 0.0, "PBEsol": 0.0, "RPBE": 0.0}, "bound to a vacancy on the Si site": {"r²SCAN": 3.03, "PBEsol": 3.14, "RPBE": 2.71}}, "halfway between those": {"between the sites": {"r²SCAN": 0.0, "PBEsol": 0.0, "RPBE": 0.0}, "bound to a vacancy on the Ta site": {"r²SCAN": 0.34, "PBEsol": 0.32, "RPBE": 0.16}, "bound to a vacancy on the Si site": {"r²SCAN": 0.25, "PBEsol": 0.35, "RPBE": 0.06}}}, "series": ["The resistivity of O between the sites in conductors for wiring", "The resistivity of foreign atoms between the sites of TaSi2", "The resistivity of O in place of an atom in conductors for wiring", "The resistivity of foreign atoms on the Ta site of TaSi2", "The resistivity of foreign atoms on the Si site of TaSi2"], "structures, in r²SCAN": {"crystal": {"primitive vectors, Å": [[4.7755, 0.0, 0.0], [-2.3878, 4.1357, 0.0], [0.0, 0.0, 6.5604]], "atoms, Å": ["Ta -1.1939 2.0679 1.0934", "Ta 1.1939 2.0679 5.467", "Ta 2.3878 0 3.2802", "Si 2.3878 2.8239 3.2802", "Si -1.2517 3.4798 5.467", "Si 1.2517 3.4798 1.0934", "Si 0 1.3119 3.2802", "Si 3.6394 0.6559 5.467", "Si 1.1361 0.6559 1.0934"], "supercell, in primitive vectors": [[3, 0, 0], [0, 3, 0], [0, 0, 3]]}, "O between the sites": {"place in the crystal, Å": [-1.758, 3.045, 4.374], "nearest atoms, from there": ["O 0 0 0", "Si 0.801 0.57 1.362", "Si -0.894 -0.409 -1.362", "Ta 1.755 1.08 -1.095", "Ta -1.813 -0.979 1.095", "Si 1.776 -1.763 -1.105", "Si 0.639 -2.419 1.105", "Si -0.652 2.481 -1.095", "Si -1.823 1.805 1.095", "Ta 2.993 -0.989 1.105", "Ta -0.64 -3.087 -1.105", "Ta 0.565 3.165 1.113", "Ta -3.023 1.093 -1.113", "Ta 0.567 -0.989 -3.319", "Ta 0.573 -0.985 3.319", "Si 3.054 1.754 1.09", "Si -3.046 -1.768 -1.09", "Si 0.475 1.726 -3.27", "Si -1.732 0.452 3.27", "Si 0.482 1.818 3.384", "Si -1.816 0.492 -3.384", "Si 4.145 -0.223 -1.095", "Si -1.879 -3.701 1.095", "Si 1.756 3.915 -1.084", "Si -4.269 0.437 1.084", "Si 2.999 0.429 -3.279", "Si -1.871 -2.383 3.279"]}, "O bound to a vacancy on the Ta site": {"place in the crystal, Å": [-1.194, 2.068, 1.093], "nearest atoms, from there": ["O 0.833 -1.036 0.237", "Si 1.021 -0.658 2.067", "Si 0.024 1.265 -2.101", "Si -1.114 0.624 2.128", "Si -0.008 -1.265 -2.236", "Si -2.253 1.366 -0.012", "Si -0.053 2.637 0.012", "Si 0.04 -2.661 0.079", "Si -2.422 -1.405 0.017", "Si 2.444 1.441 -0.024", "Si 2.504 -1.435 -0.095", "Ta 1.204 2.064 2.209", "Ta -2.395 -0.008 -2.209", "Ta 2.446 0.028 -2.277", "Ta -1.257 -2.115 2.279", "Si 1.189 -3.346 2.185", "Si 2.313 -2.705 -2.184", "Si -1.181 3.366 2.19", "Si -2.323 2.71 -2.19", "Si 3.559 0.748 2.172", "Si -2.441 -2.708 -2.174", "Si -3.58 -0.766 2.186", "Si 2.456 2.729 -2.197", "Si -0.071 1.392 4.368", "Si -1.176 0.768 -4.37", "Ta -0.002 -4.064 -2.134", "Si 0.067 -1.405 4.385"]}, "O bound to a vacancy on the Si site": {"place in the crystal, Å": [2.388, 2.824, 3.28], "nearest atoms, from there": ["O -0.514 0.229 -0.915", "Si 1.112 0.609 2.127", "Ta 1.12 -0.714 -2.119", "Ta -1.215 -0.766 2.23", "Ta -2.335 1.262 0", "Si 0.024 2.69 -0.005", "Si 2.278 -1.442 0.048", "Si -1.262 0.721 -2.332", "Si -2.33 -1.516 0.003", "Ta 2.436 1.341 0.012", "Ta -0.011 -2.922 0.006", "Si -1.089 1.928 2.154", "Si 1.182 2.017 -2.165", "Si 1.199 -2.127 2.172", "Si -1.257 -2.184 -2.182", "Ta 1.215 3.383 2.189", "Ta -1.197 3.385 -2.201", "Ta 3.585 -0.759 2.198", "Si -3.624 0.65 2.176", "Si 1.249 -3.473 -2.18", "Ta -3.606 -0.776 -2.195", "Si 3.64 0.66 -2.178", "Si -1.267 -3.491 2.198", "Si 1.109 0.668 -4.343", "Si -1.122 0.654 4.376"]}}, "run_times": ["r²SCAN relaxation of the perfect crystal in our DFT code (9 atoms): 12 s on 8 vCPUs (AMD EPYC).", "r²SCAN relaxations from several starts, without symmetry, in our DFT code, 3 runs (72 to 73 atoms): 2,256 to 3,179 s each on 16 vCPUs (AMD EPYC, Intel Xeon, Intel Xeon 6975P-C).", "r²SCAN relaxation in our DFT code, in which at least one calculation stopped for want of memory, 5 runs: 120 to 423 s each on 16 vCPUs (AMD EPYC, Intel Xeon, Intel Xeon 6975P-C).", "r²SCAN relaxation in our DFT code, 5 runs (243 to 244 atoms): 35 to 69 s each on one H100.", "r²SCAN search for lower electronic states in our DFT code, 3 runs (72 to 73 atoms): 409 to 820 s each on 16 vCPUs (AMD EPYC, AMD EPYC 9R45).", "PBEsol stresses of the perfect crystal, for its volume, in our DFT code (9 atoms): 28 s on 8 vCPUs (AMD EPYC).", "PBEsol search for lower electronic states in our DFT code, 2 runs (72 to 73 atoms): 260 to 298 s each on 16 vCPUs (AMD EPYC, AMD EPYC 9R45).", "RPBE stresses of the perfect crystal, for its volume, in our DFT code (9 atoms): 27 s on 8 vCPUs (AMD EPYC).", "RPBE search for lower electronic states in our DFT code, 3 runs (72 to 73 atoms): 207 to 493 s each on 16 vCPUs (AMD EPYC, Intel Xeon).", "r²SCAN residual resistivity in our DFT code, in which at least one calculation stopped for want of memory, 3 runs: 128 to 760 s each on 16 vCPUs (AMD EPYC, Intel Xeon).", "r²SCAN residual resistivity in our DFT code, 3 runs (243 to 244 atoms): 45 to 57 s each on one H100.", "PBEsol residual resistivity in our DFT code, in which at least one calculation stopped for want of memory, 3 runs: 94 to 414 s each on 16 vCPUs (AMD EPYC, Intel Xeon).", "PBEsol residual resistivity in our DFT code, 3 runs (243 to 244 atoms): 34 to 48 s each on one H100.", "RPBE residual resistivity in our DFT code, in which at least one calculation stopped for want of memory, 3 runs: 96 to 136 s each on 16 vCPUs (AMD EPYC, Intel Xeon, Intel Xeon 6975P-C).", "RPBE residual resistivity in our DFT code, 3 runs (243 to 244 atoms): 42 to 54 s each on one H100.", "LAK stresses of the perfect crystal, for its volume, in our DFT code (9 atoms): 35 s on 8 vCPUs (AMD EPYC).", "LAK residual resistivity in our DFT code, in which at least one calculation stopped for want of memory, 3 runs: 90 to 140 s each on 16 vCPUs (AMD EPYC, Intel Xeon 6975P-C).", "LAK residual resistivity in our DFT code, 3 runs (243 to 244 atoms): 49 to 64 s each on one H100.", "r²SCAN residual resistivity in our DFT code, 5 runs (72 to 73 atoms): 208 to 580 s each on 16 vCPUs (AMD EPYC, AMD EPYC 9R45, Intel Xeon).", "r²SCAN+SOC residual resistivity in our DFT code, in which at least one calculation stopped for want of memory, 3 runs: 3 to 133 s each on 16 vCPUs (AMD EPYC, Intel Xeon, Intel Xeon 6975P-C).", "r²SCAN+SOC residual resistivity in our DFT code, 3 runs (72 to 73 atoms): 71 to 72 s each on one H100.", "r²SCAN single point on the perfect supercell in our DFT code, 2 runs (72 to 243 atoms): 21 to 67 s each on 16 vCPUs (AMD EPYC).", "PBEsol single point on the perfect supercell in our DFT code (243 atoms): 89 s on 16 vCPUs (AMD EPYC).", "RPBE single point on the perfect supercell in our DFT code (243 atoms): 66 s on 16 vCPUs (AMD EPYC).", "r²SCAN stresses of the perfect crystal, for its volume, in our DFT code (9 atoms): 31 s on 8 vCPUs (AMD EPYC).", "PBEsol search for lower electronic states in our DFT code, in which at least one calculation stopped for want of memory: 346 s on 16 vCPUs (AMD EPYC).", "PBEsol search for lower electronic states in our DFT code (72 atoms): 24 s on one H100."]}